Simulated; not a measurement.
{"formula": "TlBa2LaCu2O7", "space_group": "Pmm2", "property": "band gap", "method": {"name": "HSE06, without phonons or spin–orbit coupling", "program": "dft", "known_error": "In our tests on nine magnetic oxides of copper, HSE06's gap was always wider than the measured one, by 1.4 eV on average."}, "notes": ["Whether the gap is direct is judged in the zone of the magnetic cell, which is twice as large as the crystal's primitive cell and folds its bands.", "Spin–orbit coupling, which is left out, may narrow this gap.", "In our tests on 202 insulators with thallium, it took 0.15 eV off the gap in the median, and up to 1.0.", "Excitations within a partly filled d shell can absorb light far below this gap.", "HSE06 with spin–orbit coupling isn't set up here for magnets.", "The remaining notes are on the crystal's structure and ground state.", "r²SCAN can choose the wrong magnetic order, or give one to a crystal that really has none."], "structure": {"cell": {"a": 3.906, "b": 12.648, "c": 3.933}, "sites": [["Tl", "1a", 0, 0, 0], ["Ba", "2h", 0.5, 0.2039, 0.4414], ["La", "1d", 0.5, 0.5, 0.4418], ["Cu", "2g", 0, 0.3603, 0.9411], ["O", "1c", 0.5, 0, 0.3226], ["O", "2g", 0, 0.1654, 0.9241], ["O", "2g", 0, 0.3746, 0.441], ["O", "2h", 0.5, 0.3754, 0.9426]], "relaxed_in": "r²SCAN", "starting_structure": "a calculated one from the Materials Project"}, "values": {"band_gap_eV": 2.55, "gap_type": "indirect", "least_direct_gap_eV": 2.62, "band_gap_with_spin_orbit_eV": null, "sizes_of_the_largest_moments_within_atomic_spheres_μB": {"Cu": 0.67}}, "ground_state": {"method": "r²SCAN", "program": "dft", "energy_above_hull_meV_per_atom": 0, "band_gap_eV": 0.38, "band_gap_with_spin_orbit_eV": 0.37, "magnetic_order": "antiferromagnetic"}, "run_times": {"this_property": ["HSE06 single point with band energies (26 atoms, 16 k-points, bands at 3 k-points, spin-polarised): 1.9 min on 16 vCPUs (Intel Xeon)."]}}